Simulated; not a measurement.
{"formula": "V3OF5", "space_group": "C2/m", "property": "electric field gradients and quadrupole couplings", "method": {"name": "r²SCAN+U (U = 1 eV on V)", "program": "dft", "known_error": "In our tests on 74 crystals, none a known magnet or with a U, 83 quadrupole couplings lay typically 10% from the measured ones, but small ones can be far off, and in four salts with nearly degenerate d orbitals Fe's Mössbauer splittings were mostly 1.6 to 3 times too large."}, "notes": ["The gradients are for atoms at rest. Vzz is the tensor's principal value of largest size. A coupling is the size of eQVzz/h, for the isotope's tabulated quadrupole moment Q (Stone, IAEA, INDC(NDS)-0833, 2021). A site's number counts its element's sites in the structure's order.", "The gradients are those of the magnetic state, whose order, uneven filling of the orbitals or slight distortion can give a site a gradient or an asymmetry that the structure's symmetry forbids. Where it makes a site's atoms differ, the largest is given. An NQR line leaves out the hyperfine field of that order, which would split it.", "The remaining notes are on the crystal's structure and ground state.", "In our tests on five chlorides and bromides, the gap in r²SCAN with a U was up to 1.5 eV too narrow. We have tested no fluoride, whose gap may be several eV too narrow.", "r²SCAN+U can choose the wrong magnetic order, or give one to a crystal that really has none."], "caution": "Some of these results are doubtful; see the notes after them.", "structure": {"cell": {"a": 9.179, "b": 6.804, "c": 7.313, "beta": 110.74}, "sites": [["V", "2a", 0, 0, 0], ["V", "2c", 0, 0, 0.5], ["V", "4i", 0.3153, 0, 0.3382], ["V", "4i", 0.3353, 0, 0.8309], ["O", "4i", 0.0964, 0, 0.2937], ["F", "4g", 0, 0.3013, 0], ["F", "4i", 0.2324, 0, 0.0368], ["F", "4i", 0.4457, 0, 0.6336], ["F", "8j", 0.1681, 0.1999, 0.663]], "relaxed_in": "r²SCAN+U (U = 1 eV on V)", "starting_structure": "a calculated one from the Alexandria database"}, "values": {"sites": {"V1": {"Vzz_1e21_V_per_m2": 6.32, "asymmetry": 0.81, "Vzz_axis": "along b (towards a neighbouring F)", "isotope": "51V", "quadrupole_coupling_size_MHz": 7.95, "highest_NQR_line_MHz": 1.58}, "V2": {"Vzz_1e21_V_per_m2": -8.15, "asymmetry": 0.84, "Vzz_axis": "towards a neighbouring O", "isotope": "51V", "quadrupole_coupling_size_MHz": 10.2, "highest_NQR_line_MHz": 2.03}, "V3": {"Vzz_1e21_V_per_m2": 3.82, "asymmetry": 0.67, "Vzz_axis": "along b (towards a neighbouring F)", "isotope": "51V", "quadrupole_coupling_size_MHz": 4.8, "highest_NQR_line_MHz": 0.98}, "V4": {"Vzz_1e21_V_per_m2": -1.95, "asymmetry": 0.55, "Vzz_axis": "towards a neighbouring F", "isotope": "51V", "quadrupole_coupling_size_MHz": 2.45, "highest_NQR_line_MHz": 0.509}, "O": {"Vzz_1e21_V_per_m2": 2.69, "asymmetry": 0.18, "isotope": "17O", "quadrupole_coupling_size_MHz": 1.67, "highest_NQR_line_MHz": 0.497}, "F1": {"Vzz_1e21_V_per_m2": -7.06, "asymmetry": 0.54}, "F2": {"Vzz_1e21_V_per_m2": -6.48, "asymmetry": 0.48}, "F3": {"Vzz_1e21_V_per_m2": -6.28, "asymmetry": 0.18}, "F4": {"Vzz_1e21_V_per_m2": -7.34, "asymmetry": 0.53}}}, "ground_state": {"method": "r²SCAN+U", "program": "dft", "energy_above_hull_meV_per_atom": 31, "magnetic_order": "antiferromagnetic"}, "notes_on_the_results": {"notes": ["By Löwdin's projections, V1's d orbitals hold 3.35 electrons, and dxy + dx²−y² − (dxz + dyz)/2 − dz² is +0.23, with z along the axis of Vzz; V2's d orbitals hold 3.36 electrons, and dxy + dx²−y² − (dxz + dyz)/2 − dz² is −0.03, with z along the axis of Vzz; V3's d orbitals hold 3.36 electrons, and dxy + dx²−y² − (dxz + dyz)/2 − dz² is +0.19, with z along the axis of Vzz. These counts move charge from anions to cations, so they compare only between sites with like neighbours, and to about 0.03 electron. A positive imbalance makes Vzz more positive, but uneven p orbitals, which aren't counted, often outweigh it.", "Where the asymmetry is near 1, Vzz's sign and axis say little.", "The remaining notes are on the crystal's structure and ground state.", "The electrons with a U may settle in several states, and this is the lowest that a search found in this cell."]}, "run_times": {"this_property": ["r²SCAN+U single point with electric field gradients (36 atoms, 120 k-points, spin-polarised): 2.2 min on 16 vCPUs (AMD EPYC).", "r²SCAN+U single point (36 atoms, 120 k-points, spin-polarised): 2.6 min on 16 vCPUs (AMD EPYC).", "Together these used 77 vCPU-minutes."]}}